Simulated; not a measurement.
{"formula": "ZrTa3B4", "space_group": "Pmm2", "property": "electric field gradients and quadrupole couplings", "method": {"name": "r²SCAN", "program": "dft", "known_error": "In our tests on 74 crystals, 83 quadrupole couplings of various elements lay typically 10% from the measured ones, and within 25% four times in five, though small ones can be far off."}, "notes": ["The gradients are for atoms at rest. Vzz is the tensor's principal value of largest size. A coupling is the size of eQVzz/h, for the isotope's tabulated quadrupole moment Q (Stone, IAEA, INDC(NDS)-0833, 2021). A site's number counts its element's sites in the structure's order.", "Spin–orbit coupling is left out, which can move the gradients at and beside Ta. In our tests it moved some heavy elements' by next to nothing, and Bi's in Bi₂Se₃ by over half."], "caution": "Some of these results are doubtful; see the notes after them.", "values": {"sites": {"Zr": {"Vzz_1e21_V_per_m2": -2.57, "asymmetry": 0.61, "isotope": "91Zr", "quadrupole_coupling_size_MHz": 11.0, "highest_NQR_line_MHz": 3.09}, "Ta1": {"Vzz_1e21_V_per_m2": 9.16, "asymmetry": 0.52, "isotope": "181Ta", "quadrupole_coupling_size_MHz": 702, "highest_NQR_line_MHz": 146}, "Ta2": {"Vzz_1e21_V_per_m2": 9.0, "asymmetry": 0.26, "isotope": "181Ta", "quadrupole_coupling_size_MHz": 690, "highest_NQR_line_MHz": 147}, "Ta3": {"Vzz_1e21_V_per_m2": -11.1, "asymmetry": 0.37, "isotope": "181Ta", "quadrupole_coupling_size_MHz": 850, "highest_NQR_line_MHz": 180}, "B1": {"Vzz_1e21_V_per_m2": 0.32, "asymmetry": 0.96, "Vzz_axis": "along a", "isotope": "11B", "quadrupole_coupling_size_MHz": 0.312, "highest_NQR_line_MHz": 0.178}, "B2": {"Vzz_1e21_V_per_m2": -0.24, "asymmetry": 0.74, "Vzz_axis": "along b", "isotope": "11B", "quadrupole_coupling_size_MHz": 0.233, "highest_NQR_line_MHz": 0.127}, "B3": {"Vzz_1e21_V_per_m2": -0.3, "asymmetry": 0.9, "Vzz_axis": "along b", "isotope": "11B", "quadrupole_coupling_size_MHz": 0.294, "highest_NQR_line_MHz": 0.166}, "B4": {"Vzz_1e21_V_per_m2": -0.5, "asymmetry": 0.16, "Vzz_axis": "along b", "isotope": "11B", "quadrupole_coupling_size_MHz": 0.493, "highest_NQR_line_MHz": 0.248}}}, "structure": {"cell": {"a": 3.17, "b": 3.323, "c": 8.927}, "sites": [["Zr", "1a", 0, 0, 0], ["Ta", "1b", 0, 0.5, 0.4991], ["Ta", "1c", 0.5, 0, 0.7034], ["Ta", "1d", 0.5, 0.5, 0.2174], ["B", "1a", 0, 0, 0.2996], ["B", "1b", 0, 0.5, 0.787], ["B", "1c", 0.5, 0, 0.4157], ["B", "1d", 0.5, 0.5, 0.8957]], "relaxed_in": "r²SCAN", "starting_structure": "a calculated one, made by putting other elements into a structure from the Materials Project or the Crystallography Open Database and relaxing it with the learned potential PET-OMat"}, "ground_state": {"method": "r²SCAN", "program": "dft", "energy_above_hull_meV_per_atom": 25, "magnetic_order": "none"}, "notes_on_the_results": {"notes": ["By Löwdin's projections, B1's p orbital along the axis of Vzz holds 0.82 electrons, and the two across it 0.93 each on average; B3's p orbital along the axis of Vzz holds 0.94 electrons, and the two across it 0.87 each on average; B4's p orbital along the axis of Vzz holds 0.95 electrons, and the two across it 0.86 each on average. These counts move charge from anions to cations, so they compare only between sites with like neighbours, and to about 0.03 electron. In our tests an imbalance of under 0.2 electron followed the gradient poorly.", "At Zr, Ta1, Ta2 and Ta3, a coarser mesh of k-points may change the gradient by up to a quarter, or by 0.04 × 10²¹ V/m² where it is small.", "Where the asymmetry is near 1, Vzz's sign and axis say little."]}, "run_times": {"this_property": ["r²SCAN single point with electric field gradients, 2 runs (8 atoms): 10 s (1,950 k-points) and 18 s (4,104 k-points) on 16 vCPUs (AMD EPYC).", "r²SCAN single point (8 atoms, 880 k-points): 23 s on 4 vCPUs (AMD EPYC).", "Together these used 9.0 vCPU-minutes."]}}